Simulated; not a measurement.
{"formula": "CsSbS2", "space_group": "P2_1/c", "property": "formation and cohesive energy", "units": {"formation energy": "eV per atom", "cohesive energy": "eV per atom"}, "notes": ["The measured volume is a single paper's, mostly at room temperature, and other papers' can differ from it by 1 or 2%.", "These energies are for 0 K, without zero-point motion, and without spin–orbit coupling unless their method names it.", "The starting structure is a measured one from the Crystallography Open Database, with 16 atoms in the primitive cell.", "A method without structure_from relaxed the crystal itself. Its time sums all of its runs on this crystal, with any search of magnetic orders. A method with structure_from starts from that ground state, whose runs its time leaves out, and so does one with relaxed_again_from, which then relaxes the crystal by its own method. Runs on elements and free atoms, which many crystals share, are mostly left out too. Machines differ, so like runs' times can differ severalfold. K-points are counted before symmetry."], "calculated": {"the local density approximation": [{"method": "LDA", "program": "our DFT code", "notes": ["Its PAW files were made for PBE, and in tests two programs' LDA formation energies typically differed by 0.01 eV per atom, and by 0.02 in oxides."], "values": {"formation energy": -0.782}, "volume_above_measured_percent": -8.6, "vCPU_hours": 0.35, "longest_run": "Our DFT code, LDA single point with band energies (16 atoms, 20 k-points, bands at 69 k-points): 33 s on 16 vCPUs (Intel Xeon)"}], "GGAs": [{"method": "BLYP", "program": "our DFT code", "caution": "Some of these results are doubtful; see the notes after them.", "values": {"formation energy": -0.79}, "volume_above_measured_percent": 114.6, "vCPU_hours": 0.5, "longest_run": "Our DFT code, BLYP relaxation (16 atoms, 20 k-points, 26 steps): 2.3 min on 4 vCPUs (Intel Xeon)", "notes_on_the_results": {"notes": ["Its relaxation moved far from the starting structure, so its bonding may differ from the real crystal's."]}}, {"method": "PBE", "program": "VASP 6.6.1", "values": {"formation energy": -0.742}, "volume_above_measured_percent": 6.5}, {"method": "PBE", "program": "our DFT code", "values": {"formation energy": -0.747}, "volume_above_measured_percent": 6.6, "vCPU_hours": 0.21, "longest_run": "Our DFT code, PBE relaxation (16 atoms, 20 k-points, 8 steps): 36 s on 4 vCPUs (Intel Xeon)"}, {"method": "PBEsol", "program": "our DFT code", "values": {"formation energy": -0.754}, "volume_above_measured_percent": -3.3, "vCPU_hours": 0.23, "longest_run": "Our DFT code, PBEsol relaxation (16 atoms, 20 k-points, 10 steps): 34 s on 4 vCPUs (Intel Xeon)"}, {"method": "PBEsol", "program": "VASP 6.6.1", "values": {"formation energy": -0.749}, "volume_above_measured_percent": -3.3}, {"method": "revPBE", "program": "our DFT code", "values": {"formation energy": -0.723}, "volume_above_measured_percent": 51.4, "vCPU_hours": 0.34, "longest_run": "Our DFT code, revPBE relaxation (16 atoms, 20 k-points, 19 steps): 86 s on 4 vCPUs (Intel Xeon)", "notes_on_the_results": {"notes": ["Its relaxed structure has space group Pbcm."]}}, {"method": "RPBE", "program": "our DFT code", "values": {"formation energy": -0.732}, "volume_above_measured_percent": 42.9, "vCPU_hours": 0.31, "longest_run": "Our DFT code, RPBE relaxation (16 atoms, 20 k-points, 14 steps): 70 s on 4 vCPUs (Intel Xeon)", "notes_on_the_results": {"notes": ["Its relaxed structure has space group Pbcm."]}}], "GGAs with dispersion forces": [{"method": "BEEF-vdW", "program": "VASP 6.6.1", "values": {"formation energy": -0.804}, "volume_above_measured_percent": 12.0}, {"method": "optB86b-vdW", "program": "VASP 6.6.1", "values": {"formation energy": -0.818}, "volume_above_measured_percent": -1.8}, {"method": "optB88-vdW", "program": "VASP 6.6.1", "values": {"formation energy": -0.849}, "volume_above_measured_percent": 0.1}, {"method": "PBE+D3", "program": "our DFT code", "values": {"formation energy": -0.781}, "volume_above_measured_percent": -1.5, "vCPU_hours": 0.22, "longest_run": "Our DFT code, PBE+D3 relaxation (16 atoms, 20 k-points, 8 steps): 33 s on 4 vCPUs (Intel Xeon)"}, {"method": "rev-vdW-DF2", "program": "VASP 6.6.1", "values": {"formation energy": -0.803}, "volume_above_measured_percent": -1.2}, {"method": "revPBE+D3", "program": "our DFT code", "values": {"formation energy": -0.77}, "volume_above_measured_percent": -1.2, "vCPU_hours": 0.22, "longest_run": "Our DFT code, revPBE+D3 relaxation (16 atoms, 20 k-points, 9 steps): 36 s on 4 vCPUs (Intel Xeon)"}, {"method": "rVV10", "program": "VASP 6.6.1", "values": {"formation energy": -0.815}, "volume_above_measured_percent": 0.9}, {"method": "vdW-DF-cx", "program": "VASP 6.6.1", "values": {"formation energy": -0.803}, "volume_above_measured_percent": -3.5}, {"method": "vdW-DF2", "program": "VASP 6.6.1", "values": {"formation energy": -0.874}, "volume_above_measured_percent": 12.5}, {"method": "vdW-DF3-opt2", "program": "VASP 6.6.1", "values": {"formation energy": -0.805}, "volume_above_measured_percent": -2.3}], "meta-GGAs": [{"method": "LAK", "program": "VASP 6.6.1", "values": {"formation energy": -0.904}, "volume_above_measured_percent": 8.2}, {"method": "MS2", "program": "VASP 6.6.1", "values": {"formation energy": -0.815}, "volume_above_measured_percent": 2.5}, {"method": "r²SCAN", "program": "our DFT code", "values": {"formation energy": -0.878, "cohesive energy": 3.16}, "volume_above_measured_percent": 3.4, "vCPU_hours": 0.21, "longest_run": "Our DFT code, r²SCAN relaxation (16 atoms, 20 k-points, 8 steps): 54 s on 4 vCPUs (Intel Xeon Platinum 8488C)"}, {"method": "r²SCAN", "program": "VASP 6.6.1", "values": {"formation energy": -0.878, "cohesive energy": 3.15}, "volume_above_measured_percent": 3.3}, {"method": "r²SCAN", "program": "ABINIT 10.8.3", "values": {"formation energy": -0.879}, "volume_above_measured_percent": 3.9}, {"method": "r²SCAN+D3", "program": "our DFT code", "values": {"formation energy": -0.886}, "volume_above_measured_percent": -0.7, "vCPU_hours": 0.3, "longest_run": "Our DFT code, r²SCAN+D3 single point (16 atoms, 20 k-points, spin-polarised): 32 s on 4 vCPUs (Intel Xeon)"}, {"method": "r²SCAN+D4", "program": "our DFT code", "values": {"formation energy": -0.87}, "volume_above_measured_percent": 0.6, "vCPU_hours": 0.34, "longest_run": "Our DFT code, r²SCAN+D4 single point with band energies (16 atoms, 20 k-points, bands at 19 k-points): 32 s on 4 vCPUs (Intel Xeon)"}, {"method": "r²SCAN+rVV10", "program": "our DFT code", "values": {"formation energy": -0.892, "cohesive energy": 3.32}, "volume_above_measured_percent": -1.6, "vCPU_hours": 0.44, "longest_run": "Our DFT code, r²SCAN+rVV10 single point with band energies (16 atoms, 20 k-points, bands at 66 k-points): 27 s on 16 vCPUs (Intel Xeon)"}, {"method": "r²SCAN-L", "program": "VASP 6.6.1", "notes": ["In our tests this functional took one or more elements, which it isn't run on, to energies that seem too low by over 0.1 eV per atom. A compound could do the same."], "values": {"formation energy": -0.862}, "volume_above_measured_percent": 3.0}, {"method": "SCAN", "program": "VASP 6.6.1", "values": {"formation energy": -0.843}, "volume_above_measured_percent": 1.9}, {"method": "r²SCAN+rVV10, corrected for spin–orbit coupling", "program": "our DFT code", "structure_from": "r²SCAN+rVV10", "spin_orbit_shift_from": {"formation energy": "r²SCAN+rVV10+SOC in our DFT code"}, "values": {"formation energy": -0.887}, "vCPU_hours": 0.062, "longest_run": "Our DFT code, r²SCAN+rVV10+SOC single point with band energies (16 atoms, 12 k-points, bands at 15 k-points): 14 s on 16 vCPUs (Intel Xeon)"}, {"method": "r²SCAN, corrected for spin–orbit coupling", "program": "our DFT code", "structure_from": "r²SCAN", "spin_orbit_shift_from": {"formation energy": "r²SCAN+SOC in our DFT code"}, "values": {"formation energy": -0.873}, "vCPU_hours": 0.096, "longest_run": "Our DFT code, r²SCAN+SOC single point with band energies (16 atoms, 12 k-points, bands at 15 k-points): 86 s on 4 vCPUs (Intel Xeon Platinum 8375C)"}], "hybrid functionals": [{"method": "HSE06", "program": "our DFT code", "values": {"formation energy": -0.794}, "volume_above_measured_percent": 5.4, "vCPU_hours": 0.86, "longest_run": "Our DFT code, HSE06 relaxation (16 atoms, 12 k-points, 8 steps): 66 s on 16 vCPUs (Intel Xeon)"}, {"method": "HSE06", "program": "VASP 6.6.1", "values": {"formation energy": -0.787}, "volume_above_measured_percent": 6.6}, {"method": "HSE06+D3", "program": "our DFT code", "values": {"formation energy": -0.853}, "volume_above_measured_percent": -6.0, "vCPU_hours": 0.88, "longest_run": "Our DFT code, HSE06+D3 relaxation (16 atoms, 12 k-points, 9 steps): 72 s on 16 vCPUs (Intel Xeon)"}, {"method": "HSEsol", "program": "our DFT code", "values": {"formation energy": -0.805}, "volume_above_measured_percent": -2.3, "vCPU_hours": 6.0, "longest_run": "Our DFT code, HSEsol relaxation (16 atoms, 12 k-points, 10 steps): 19 min on 16 vCPUs (Intel Xeon)"}, {"method": "PBE0", "program": "our DFT code", "values": {"formation energy": -0.81}, "volume_above_measured_percent": 5.7, "vCPU_hours": 0.99, "longest_run": "Our DFT code, PBE0 relaxation (16 atoms, 12 k-points, 9 steps): 90 s on 16 vCPUs (Intel Xeon)"}, {"method": "r²SCAN0", "program": "our DFT code", "values": {"formation energy": -0.893}, "volume_above_measured_percent": 4.2, "vCPU_hours": 1.4, "longest_run": "Our DFT code, r²SCAN0 relaxation (16 atoms, 12 k-points, 10 steps): 3.2 min on 16 vCPUs (Intel Xeon)"}, {"method": "r²SCANh", "program": "our DFT code", "values": {"formation energy": -0.883}, "volume_above_measured_percent": 3.7, "vCPU_hours": 1.0, "longest_run": "Our DFT code, r²SCANh relaxation (16 atoms, 12 k-points, 9 steps): 2.1 min on 16 vCPUs (Intel Xeon)"}, {"method": "HSE06, corrected for spin–orbit coupling", "program": "our DFT code", "structure_from": "HSE06", "spin_orbit_shift_from": {"formation energy": "r²SCAN+SOC in our DFT code"}, "values": {"formation energy": -0.79}, "vCPU_hours": 0.69, "longest_run": "Our DFT code, HSE06+SOC single point with band energies (16 atoms, 8 k-points, bands at 3 k-points): 70 s on 32 vCPUs (AMD EPYC)"}]}, "without_a_value": [{"methods": ["B3LYP in our DFT code"], "why": "It ran, and gave no value of this that we count. Its report says: Elemental Sb couldn't be calculated in B3LYP, so there is no formation energy."}, {"methods": ["AM05 in VASP"], "why": "It ran, and gave no value of this that we count. Its report says: Elemental S couldn't be calculated in AM05, so there is no formation energy."}, {"methods": ["OFR2 in VASP"], "why": "Our set-up doesn't run it."}]}